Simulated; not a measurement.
{"formula": "La2Ni4AgSn3", "space_group": "P-4m2", "property": "orbital make-up of the electronic states", "method": {"name": "r²SCAN, with Löwdin's projections of the states", "program": "our DFT code", "known_error": "In our tests on 61 crystals, our DFT code and VASP agreed within 0.05 eV on a centre and 1 point on a share nine times in ten, but another choice of orbitals often changes a share by 10 to 60% of itself, and typically moves a centre by 0.1 eV, or by 0.3 for an early metal's d and 0.7 for a metal's p."}, "notes": ["Our DFT code projects the states on free atoms' orbitals, made orthogonal by Löwdin's method, and our own script averages over energy, so counts and shares are approximate.", "A shell's centre is the mean energy of the middle 80% of its filled states, over all its element's atoms, and its marks are the means around their 10% and 90% points. Its count includes its share of the bonds, so a formally empty shell has one too.", "Energies are from the Fermi level, and states are counted down to −12 eV, or −17 for La 5d, Sn 5s and Sn 5p. A shell may have gaps between its marks, so its centre is a mean and needn't be a level. Weight in a distant band can pull a mark far out, and the centre too.", "Densities of states are of both spins, and are converged to about 5%, except beside narrow peaks and in dips. Those at the Fermi level are averaged over about 0.1 eV, so beside a steep edge they take in its tail.", "The rest of the states lies in shells that aren't named, such as most elements' outer s, or in no orbital, as between the atoms. Most metals' empty p shells aren't projected on, so their neighbours' counts and shares take in part of that weight.", "The d shell of La is wide enough to take in part of the neighbours' states, so its weight in the filled states and at the Fermi level can be too high.", "The f shell of La is empty in the free atom, so its count is mixed in from other states, and its weight in the filled states and at the Fermi level depends much on the projection.", "These states are calculated without spin–orbit coupling, which would split Sn 5p."], "structure": {"cell": {"a": 4.456, "c": 10.07}, "sites": [["La", "2g", 0, 0.5, 0.2452], ["Ni", "1a", 0, 0, 0], ["Ni", "1b", 0.5, 0.5, 0], ["Ni", "2g", 0, 0.5, 0.6283], ["Ag", "1c", 0.5, 0.5, 0.5], ["Sn", "1d", 0, 0, 0.5], ["Sn", "2g", 0, 0.5, 0.8765]], "relaxed_in": "r²SCAN", "starting_structure": "a calculated one from the Alexandria database"}, "values": {"filled_shells": {"La 5d": {"electrons_per_atom": 2.2, "centre_eV": -2.32, "lower_mark_eV": -6.7, "upper_mark_eV": -0.3}, "La 4f": {"electrons_per_atom": 0.2, "centre_eV": -1.59, "lower_mark_eV": -4.4, "upper_mark_eV": -0.2}, "Ni 3d": {"electrons_per_atom": 8.9, "centre_eV": -1.56, "lower_mark_eV": -2.7, "upper_mark_eV": -0.7}, "Ag 4d": {"electrons_per_atom": 9.8, "centre_eV": -5.02, "lower_mark_eV": -5.4, "upper_mark_eV": -3.5}, "Sn 5s": {"electrons_per_atom": 1.4, "centre_eV": -7.74, "lower_mark_eV": -8.8, "upper_mark_eV": -3.9}, "Sn 5p": {"electrons_per_atom": 3.0, "centre_eV": -2.72, "lower_mark_eV": -4.8, "upper_mark_eV": -0.5}}, "states_at_the_fermi_level_per_eV_per_atom": 0.71, "mean_states_per_eV_per_atom_in_ranges_from_the_fermi_level": {"−1.5 to 0 eV": 1.64, "−0.3 to 0 eV": 0.78, "0 to 0.3 eV": 0.62, "0 to 1.5 eV": 0.49}, "shares_at_the_fermi_level_percent": {"Ni 3d": 41, "Sn 5p": 23, "La 5d": 22, "La 4f": 3, "Sn 5s": 2, "Ag 4d": 1, "the rest": 8}, "states_at_the_fermi_level_per_eV_per_atom_of_its_element": {"La 5d": 0.79, "La 4f": 0.089, "Ni 3d": 0.72, "Ag 4d": 0.088, "Sn 5s": 0.043, "Sn 5p": 0.54}}, "ground_state": {"method": "r²SCAN", "program": "our DFT code", "energy_above_hull_meV_per_atom": 51, "magnetic_order": "none"}, "notes_on_the_results": {"notes": ["Within 1.5 eV of the Fermi level the density of states, per eV and atom and averaged over about 0.1 eV, is highest (4.35) at −1.40 eV. It stays above half of that from −1.73 to −1.12 eV, which reaches beyond those 1.5 eV. Within 1.5 eV of the Fermi level it is lowest (0.38) at +1.40 eV."]}, "run_times": {"this_property": ["Our DFT code, r²SCAN single point with density of states (10 atoms, 256 k-points, 1,575-point k-mesh for the density of states): 42 s on 16 vCPUs (AMD EPYC)."]}}